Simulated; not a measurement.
{"formula": "Nb2Co2Ni", "space_group": "Immm", "property": "altermagnetism and spin splitting", "method": {"name": "r²SCAN", "program": "dft", "known_error": "Its classing of a given order agreed with a second analysis for all 137 antiferromagnets in our tests, so it is as sure as the calculated order and structure."}, "notes": ["The remaining notes are on the crystal's structure and ground state.", "r²SCAN puts the magnetic metals Cr, Fe and Co too low in energy beside many of their compounds, so one that has been made can seem unstable, most of all where that element is among its competing phases.", "r²SCAN can give a metal moments that are too large, or that the real one lacks, and can choose the wrong order."], "values": {"is_altermagnet": false, "largest_spin_moment_within_a_sphere_μB": 0.86}, "structure": {"cell": {"a": 3.931, "b": 4.839, "c": 7.16}, "sites": [["Nb", "4i", 0, 0, 0.2925], ["Co", "4g", 0, 0.2722, 0], ["Ni", "2b", 0, 0.5, 0.5]], "relaxed_in": "r²SCAN", "starting_structure": "a calculated one from the Alexandria database"}, "ground_state": {"method": "r²SCAN", "program": "dft", "energy_above_hull_meV_per_atom": 134, "magnetic_order": "antiferromagnetic"}, "notes_on_the_results": {"notes": ["In the calculated order, spins are parallel out to 3.93 Å, and opposed in all of the Co–Co pairs at 4.09 Å and in none at 4.51 Å. The real crystal's pattern can be another.", "It isn't an altermagnet, since a translation takes one spin's atoms to the other's, which makes the two spins' bands the same at every k-point. None of the orders that were searched is one."]}}